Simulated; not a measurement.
{"series": "Ions by the loss of OH from TiFₙ(OH), in the gas", "what_changes": "the number of F ligands, n", "about": "These values are gathered from the members' own records, and the series may have further members that aren't given here. A pair of members is compared in the methods that have both. The methods disagree on it if two put it in opposite orders, each by more than any stated margin, and it's otherwise too close to tell if one is within that margin. Signs are counted likewise. A percentage is null where the mean size is within the margin. Agreement between methods doesn't show that they're right.", "quantities": [{"quantity": "the threshold at 0 K of dissociative attachment, with the electron on what is lost, in eV", "methods_and_checks": ["A threshold is the least energy that an electron has to bring for the parts at rest, with no barrier or resonance calculated, and a negative one means that the step gives out energy. Single points in PySCF, in a triple-zeta basis with diffuse functions (quadruple zeta for CCSD(T)), on ωB97X-D3(BJ) structures, with a shared spin–orbit shift and, unless the value is vertical, zero-point energy. A member may never have been made. Each ion has the lowest form that any start reached. Other isomers weren't searched for, and may lie lower. Thresholds of attachment aren't checked against measurements."], "members": [{"member": "e⁻ + Ti(OH) → Ti + OH⁻", "note": "The methods disagree on the spin of Ti: the quintet is lower in r²SCAN-D4, by up to 0.37 eV. The relaxed Ti is taken as the triplet in every method. The doublet of Ti(OH) lies too close to its quartet to be sure of its spin.", "ωB97M-V": 2.66, "PBE0-D3(BJ)": 3.12, "r²SCAN-D4": 3.53, "B2GP-PLYP-D3(BJ)": 2.62, "CCSD(T)": 2.59}, {"member": "e⁻ + TiF(OH) → TiF + OH⁻", "ωB97M-V": 3.49, "PBE0-D3(BJ)": 3.5, "r²SCAN-D4": 3.56, "B2GP-PLYP-D3(BJ)": 3.57, "CCSD(T)": 3.67}, {"member": "e⁻ + TiF2(OH) → TiF2 + OH⁻", "ωB97M-V": 3.42, "PBE0-D3(BJ)": 3.47, "r²SCAN-D4": 3.58, "B2GP-PLYP-D3(BJ)": 3.44, "CCSD(T)": 3.58}, {"member": "e⁻ + TiF3(OH) → TiF3 + OH⁻", "ωB97M-V": 2.72, "PBE0-D3(BJ)": 2.88, "r²SCAN-D4": 3.15, "B2GP-PLYP-D3(BJ)": 2.86, "CCSD(T)": 2.88}], "agreement": {"margin": 0.05, "all methods": {"on_each_member's_sign": {"agree": 4, "disagree": 0}, "on_each_pair's_order": {"agree": 2, "disagree": 1, "too_close_to_tell": 3}}, "PBE0-D3(BJ) against ωB97M-V": {"on_each_member's_sign": {"agree": 4, "disagree": 0}, "on_each_pair's_order": {"agree": 4, "disagree": 1, "too_close_to_tell": 1}, "mean_difference": 0.17, "mean_absolute_difference_as_percent_of_the_mean_size": 5.5, "mean_absolute_difference_in_changes_between_members_as_percent_of_their_mean_size": 45.8}, "r²SCAN-D4 against ωB97M-V": {"on_each_member's_sign": {"agree": 4, "disagree": 0}, "on_each_pair's_order": {"agree": 2, "disagree": 1, "too_close_to_tell": 3}, "mean_difference": 0.382, "mean_absolute_difference_as_percent_of_the_mean_size": 12.4, "mean_absolute_difference_in_changes_between_members_as_percent_of_their_mean_size": 83.7}, "B2GP-PLYP-D3(BJ) against ωB97M-V": {"on_each_member's_sign": {"agree": 4, "disagree": 0}, "on_each_pair's_order": {"agree": 6, "disagree": 0}, "mean_difference": 0.05, "mean_absolute_difference_as_percent_of_the_mean_size": 2.3, "mean_absolute_difference_in_changes_between_members_as_percent_of_their_mean_size": 18.8}, "CCSD(T) against ωB97M-V": {"on_each_member's_sign": {"agree": 4, "disagree": 0}, "on_each_pair's_order": {"agree": 6, "disagree": 0}, "mean_difference": 0.107, "mean_absolute_difference_as_percent_of_the_mean_size": 4.6, "mean_absolute_difference_in_changes_between_members_as_percent_of_their_mean_size": 23.5}}}, {"quantity": "the threshold at 0 K of dissociative ionisation, in eV", "methods_and_checks": ["A threshold is the least energy that an electron has to bring for the parts at rest, with no barrier or resonance calculated, and a negative one means that the step gives out energy. Single points in PySCF, in a triple-zeta basis with diffuse functions (quadruple zeta for CCSD(T)), on ωB97X-D3(BJ) structures, with a shared spin–orbit shift and, unless the value is vertical, zero-point energy. A member may never have been made. Each ion has the lowest form that any start reached. Other isomers weren't searched for, and may lie lower. The check that follows covers only the members that are marked as within it. On 16 measured thresholds of dissociative ionisation (of halomethanes, three hydrides and three carbonyls), ωB97M-V is off by a mean of 0.25 eV (2.1%), which passes the limit of 3% that was set beforehand, as do its trends."], "members": [{"member": "e⁻ + Ti(OH) → Ti⁺ + OH + 2 e⁻", "note": "ωB97M-V is 0.48 eV from CCSD(T) for this value, so the main value is unsure. The doublet of Ti(OH) lies too close to its quartet to be sure of its spin.", "ωB97M-V": 10.97, "PBE0-D3(BJ)": 11.12, "r²SCAN-D4": 11.25, "B2GP-PLYP-D3(BJ)": 11.17, "CCSD(T)": 11.45}, {"member": "e⁻ + TiF(OH) → TiF⁺ + OH + 2 e⁻", "note": "ωB97M-V is 0.36 eV from CCSD(T) for this value, so the main value is unsure.", "ωB97M-V": 12.02, "PBE0-D3(BJ)": 12.08, "r²SCAN-D4": 12.31, "B2GP-PLYP-D3(BJ)": 12.2, "CCSD(T)": 12.37}, {"member": "e⁻ + TiF2(OH) → TiF2⁺ + OH + 2 e⁻", "ωB97M-V": 12.97, "PBE0-D3(BJ)": 12.94, "r²SCAN-D4": 13.06, "B2GP-PLYP-D3(BJ)": 13.07, "CCSD(T)": 13.23}, {"member": "e⁻ + TiF3(OH) → TiF3⁺ + OH + 2 e⁻", "ωB97M-V": 13.9, "PBE0-D3(BJ)": 13.82, "r²SCAN-D4": 13.81, "B2GP-PLYP-D3(BJ)": 13.95, "CCSD(T)": 14.06}], "agreement": {"margin": 0.05, "all methods": {"on_each_member's_sign": {"agree": 4, "disagree": 0}, "on_each_pair's_order": {"agree": 6, "disagree": 0}}, "PBE0-D3(BJ) against ωB97M-V": {"on_each_member's_sign": {"agree": 4, "disagree": 0}, "on_each_pair's_order": {"agree": 6, "disagree": 0}, "mean_difference": 0.025, "mean_absolute_difference_as_percent_of_the_mean_size": 0.6, "mean_absolute_difference_in_changes_between_members_as_percent_of_their_mean_size": 8.0}, "r²SCAN-D4 against ωB97M-V": {"on_each_member's_sign": {"agree": 4, "disagree": 0}, "on_each_pair's_order": {"agree": 6, "disagree": 0}, "mean_difference": 0.143, "mean_absolute_difference_as_percent_of_the_mean_size": 1.5, "mean_absolute_difference_in_changes_between_members_as_percent_of_their_mean_size": 13.7}, "B2GP-PLYP-D3(BJ) against ωB97M-V": {"on_each_member's_sign": {"agree": 4, "disagree": 0}, "on_each_pair's_order": {"agree": 6, "disagree": 0}, "mean_difference": 0.132, "mean_absolute_difference_as_percent_of_the_mean_size": 1.1, "mean_absolute_difference_in_changes_between_members_as_percent_of_their_mean_size": 5.4}, "CCSD(T) against ωB97M-V": {"on_each_member's_sign": {"agree": 4, "disagree": 0}, "on_each_pair's_order": {"agree": 6, "disagree": 0}, "mean_difference": 0.312, "mean_absolute_difference_as_percent_of_the_mean_size": 2.5, "mean_absolute_difference_in_changes_between_members_as_percent_of_their_mean_size": 10.8}}}, {"quantity": "the threshold at 0 K of dissociative attachment, with the electron on what remains, in eV", "methods_and_checks": ["A threshold is the least energy that an electron has to bring for the parts at rest, with no barrier or resonance calculated, and a negative one means that the step gives out energy. Single points in PySCF, in a triple-zeta basis with diffuse functions (quadruple zeta for CCSD(T)), on ωB97X-D3(BJ) structures, with a shared spin–orbit shift and, unless the value is vertical, zero-point energy. A member may never have been made. Each ion has the lowest form that any start reached. Other isomers weren't searched for, and may lie lower. Thresholds of attachment aren't checked against measurements."], "members": [{"member": "e⁻ + Ti(OH) → Ti⁻ + OH", "note": "The doublet of Ti(OH) lies too close to its quartet to be sure of its spin.", "ωB97M-V": 4.31, "PBE0-D3(BJ)": 4.31, "r²SCAN-D4": 4.31, "B2GP-PLYP-D3(BJ)": 4.47, "CCSD(T)": 4.46}, {"member": "e⁻ + TiF(OH) → TiF⁻ + OH", "ωB97M-V": 4.23, "PBE0-D3(BJ)": 4.27, "r²SCAN-D4": 4.45, "B2GP-PLYP-D3(BJ)": 4.39, "CCSD(T)": 4.36}, {"member": "e⁻ + TiF2(OH) → TiF2⁻ + OH", "ωB97M-V": 4.06, "PBE0-D3(BJ)": 4.21, "r²SCAN-D4": 4.36, "B2GP-PLYP-D3(BJ)": 4.19, "CCSD(T)": 4.25}, {"member": "e⁻ + TiF3(OH) → TiF3⁻ + OH", "note": "In the reference determinant of CCSD(T), TiF3⁻ is a mixture of spins (⟨S²⟩ is 0.57, against 0.00 for a pure singlet), which makes CCSD(T) less sure.", "ωB97M-V": 3.36, "PBE0-D3(BJ)": 3.56, "r²SCAN-D4": 3.91, "B2GP-PLYP-D3(BJ)": 3.68, "CCSD(T)": 3.68}], "agreement": {"margin": 0.05, "all methods": {"on_each_member's_sign": {"agree": 4, "disagree": 0}, "on_each_pair's_order": {"agree": 4, "disagree": 1, "too_close_to_tell": 1}}, "PBE0-D3(BJ) against ωB97M-V": {"on_each_member's_sign": {"agree": 4, "disagree": 0}, "on_each_pair's_order": {"agree": 5, "disagree": 0, "too_close_to_tell": 1}, "mean_difference": 0.0975, "mean_absolute_difference_as_percent_of_the_mean_size": 2.4, "mean_absolute_difference_in_changes_between_members_as_percent_of_their_mean_size": 23.5}, "r²SCAN-D4 against ωB97M-V": {"on_each_member's_sign": {"agree": 4, "disagree": 0}, "on_each_pair's_order": {"agree": 4, "disagree": 1, "too_close_to_tell": 1}, "mean_difference": 0.268, "mean_absolute_difference_as_percent_of_the_mean_size": 6.7, "mean_absolute_difference_in_changes_between_members_as_percent_of_their_mean_size": 57.3}, "B2GP-PLYP-D3(BJ) against ωB97M-V": {"on_each_member's_sign": {"agree": 4, "disagree": 0}, "on_each_pair's_order": {"agree": 6, "disagree": 0}, "mean_difference": 0.193, "mean_absolute_difference_as_percent_of_the_mean_size": 4.8, "mean_absolute_difference_in_changes_between_members_as_percent_of_their_mean_size": 18.9}, "CCSD(T) against ωB97M-V": {"on_each_member's_sign": {"agree": 4, "disagree": 0}, "on_each_pair's_order": {"agree": 6, "disagree": 0}, "mean_difference": 0.198, "mean_absolute_difference_as_percent_of_the_mean_size": 4.9, "mean_absolute_difference_in_changes_between_members_as_percent_of_their_mean_size": 20.2}}}]}